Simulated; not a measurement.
{"formula": "Hg2ZnS3", "space_group": "Cmc2_1", "property": "point defect", "of": {"defect": "S on Zn's site"}, "method": {"name": "r²SCAN supercell at one k-point, searched from several starting structures in PBEsol, corrected for its size, and set against HSE06's band edges", "program": "VASP 6.6.1, with our DFT code for the band edges and the permittivity, and pydefect 0.10.1 for the correction", "known_error": "This sort of defect wasn't checked systematically, but donors' levels deeper than 0.1 eV were 0.4 eV from measured ones on average, and anion vacancies' 0.6 eV; formation energies were 0.5 eV off for Schottky and Frenkel pairs, nearly all in halides, and a like calculation of neutral oxygen vacancies was 0.8 eV off."}, "notes": ["Charges from +4 to 0 were calculated, in a supercell of 48 atoms whose images lie 9.7 Å apart. There, at one mean-value k-point, away from Γ, VASP relaxed 16 defect structures with PBEsol, and then, with r²SCAN, the best at each charge that the defect held. A relaxation stops, often at its first step in the second functional, once it is predicted to gain under 4 meV more in the first or 8 meV in the second, and that gain is counted. One that runs out of steps may have up to 50 meV left. The size correction (after Kumagai and Oba) uses a static permittivity of 15.1 to 16.4 by axis."], "caution": "Some of these results are doubtful; see the notes after them.", "values": {"host_band_gap_eV": 1.26, "stable_charges": [3, 2, 1, 0], "further_charges_may_be_stable": true, "transition_levels": [{"charges": "+3/+2", "above_valence_band_eV": 0.13, "below_conduction_band_eV": 1.12}, {"charges": "+2/+1", "above_valence_band_eV": 0.43, "below_conduction_band_eV": 0.82}, {"charges": "+1/0", "above_valence_band_eV": 0.83, "below_conduction_band_eV": 0.43}], "formation_energy_with_fermi_level_at_valence_band_top_eV": {"+4": 0.8, "+3": 0.48, "+2": 0.61, "+1": 1.04, "0": 1.87}, "formation_energy_with_fermi_level_in_mid_gap_eV": 1.67, "growth_for_these_energies": {"favours_the_defect": "most", "chemical_potentials_from_elements_at_0_K_eV": {"S": 0.0, "Zn": -1.96}, "in_equilibrium_with": ["the phases into which the crystal would decompose, in its place", "elemental S", "solid ZnS from the Materials Project"]}, "opposite_growth": {"chemical_potentials_from_elements_at_0_K_eV": {"S": -0.48, "Zn": -1.48}, "in_equilibrium_with": ["the phases into which the crystal would decompose, in its place", "elemental Hg", "solid HgS from the Materials Project", "solid ZnS from the Materials Project"], "adds_to_formation_energy_eV": 0.96}, "unpaired_electrons": {"+3": 1, "+2": 0, "+1": 1, "0": 0}, "capture_of_a_carrier": {"charge_before": 2, "captures": "electron", "zero_phonon_line_eV": 0.83, "relaxation_energy_eV": 0.42, "mean_phonon_energy_meV": 23, "huang_rhys_factor": 18.5, "classical_barrier_to_nonradiative_capture_eV": 0.09, "emission_peak_if_radiative_eV": 0.4, "emission_width_at_300_K_eV": 0.36}}, "structure": {"cell": {"a": 12.163, "b": 7.035, "c": 6.626}, "sites": [["Hg", "8b", 0.1621, 0.1712, 0], ["Zn", "4a", 0, 0.3397, 0.4985], ["S", "4a", 0, 0.3579, 0.8524], ["S", "8b", 0.1558, 0.1774, 0.3876]], "relaxed_in": "r²SCAN", "starting_structure": "a calculated one from the Alexandria database"}, "ground_state": {"method": "r²SCAN", "program": "our DFT code", "energy_above_hull_meV_per_atom": 27, "magnetic_order": "none"}, "notes_on_the_results": {"notes": ["Aligned by the mean electrostatic potential, HSE06's valence-band top lies 0.38 eV below r²SCAN's, and its conduction-band bottom 0.24 eV above r²SCAN's, whose gap is 0.64 eV with the supercell's settings. These values leave out spin–orbit coupling, which narrows the ground state's gap by 0.02 eV. Unless it is said below, a deep level stays put while those edges move, so its depth changes by that edge's shift.", "At a charge of +3, with one unpaired electron and 55% of the atoms' spin on two S, it has 3 S at 2.04 Å, where Zn had 4 S at 2.34 Å (of which 1 S is now 2.84 Å away), and lies 0.3 Å off the site. At a charge of +2, it has 2 S at 1.98 to 2.06 Å, where Zn had 4 S at 2.34 Å (of which 2 S are now 2.67 to 2.76 Å away), and lies 0.3 Å off the site. At a charge of +1, with one unpaired electron and 38% of the atoms' spin on one S, it has 2 S at 2.01 to 2.07 Å, where Zn had 4 S at 2.34 Å (of which 2 S are now 2.88 to 2.91 Å away), and lies 0.6 Å off the site. At a charge of 0, it has 2 S at 2.10 to 2.17 Å, where Zn had 4 S at 2.34 Å (of which 2 S are now 2.77 to 3.17 Å away), and lies 0.9 Å off the site.", "These energies put the crystal 27 meV per atom above its competing phases of other formulas, which is within the functional's error, so it is taken as level with them, which narrows the chemical potentials' range or fixes them.", "At a charge of +2 the defect can capture an electron from the conduction-band bottom, which frees 0.83 eV. The atoms then move, by 5.0 amu^½ Å in mass-weighted distance, and give 0.42 eV to phonons, so the emission peaks at 0.40 eV. Of that relaxation, 0.11 eV is the correction for the cell's size, mostly for the ions' polarisation beyond it. The motion and its forces are only those within the cell. By the forces that set off that motion, the phonons' mean energy is 23 meV, and so the Huang–Rhys factor is 18. That makes the band 0.23 eV wide at half its height in the cold, and 0.36 eV at 300 K. The two states' parabolas cross 0.09 eV up, which is the classical barrier to capture without light. Any error in HSE06's gap passes into these energies. Stiff modes rule the phonons' mean energy, so the Huang–Rhys factor is a lower bound. In our tests in GaN, this method's emission peaks were 0.15 to 0.9 eV too low.", "No run was made at a negative charge, since the search stops where PBEsol shows no level of the defect's own for more electrons, so such a state isn't ruled out. That near the valence-band top, and at so high a charge, (+3/+2) may not lie in the gap at all, given the error of the correction for the cell's size.", "At a charge of +4, where it isn't stable, the last carriers may be the band's own, which only so small a cell holds near the defect. The size correction reaches 1.6 eV, so the energy at a charge of +4 is less sure. The level (+3/+2) lies inside r²SCAN's own valence band, and would leave the gap if it moved with that edge to HSE06's. Only the nearest neighbours are listed, so longer bonds may be left out.", "The remaining notes are on the crystal's structure and ground state.", "Without spin–orbit coupling, a narrow gap in r²SCAN of a compound of Sb, Te, Hg or Tl can be too wide as well as too narrow."]}, "run_times": {"this_property": ["Our DFT code, r²SCAN single point (12 atoms, 36 k-points): 11 s on 4 vCPUs (AMD EPYC).", "Our DFT code, HSE06 single point (12 atoms, 64 k-points): 1.7 min on 16 vCPUs (AMD EPYC).", "Our DFT code, r²SCAN single point with band energies (12 atoms, 64 k-points, bands at 4 k-points): 15 s on 4 vCPUs (AMD EPYC).", "Our DFT code, r²SCAN DFPT Γ-point phonons, permittivity and Born charges with their ground state (12 atoms, 126 k-points, further k-points of its own for the field's response): 1.8 min on 16 vCPUs (AMD EPYC).", "pydefect, finite-size charge corrections, 18 runs: 2 to 3 s each on 4 vCPUs (AMD EPYC), summing to 40 s.", "Its runs, timed or not, include those on the perfect crystal, and any on an element, but not those behind its hull of competing phases."]}}